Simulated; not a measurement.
{"formula": "Sr2RhZn3", "space_group": "Pmm2", "property": "orbital make-up of the electronic states", "method": {"name": "r²SCAN, with Löwdin's projections of the states", "program": "our DFT code", "known_error": "In our tests on 61 crystals, our DFT code and VASP agreed within 0.05 eV on a centre and 1 point on a share nine times in ten, but another choice of orbitals often changes a share by 10 to 60% of itself, and typically moves a centre by 0.1 eV, or by 0.3 for an early metal's d and 0.7 for a metal's p."}, "notes": ["Our DFT code projects the states on free atoms' orbitals, made orthogonal by Löwdin's method, and our own script averages over energy, so counts and shares are approximate.", "A shell's centre is the mean energy of the middle 80% of its filled states, over all its element's atoms, and its marks are the means around their 10% and 90% points. Its count includes its share of the bonds, so a formally empty shell has one too.", "In our tests against measurement (in arXiv:1505.05245 and arXiv:2007.11150), r²SCAN put the d states of Zn and Cd 1.6 to 3.2 eV too high.", "Energies are from the Fermi level, and states are counted down to −12 eV, or −17 for Zn 3d. A shell may have gaps between its marks, so its centre is a mean and needn't be a level. Weight in a distant band can pull a mark far out, and the centre too.", "Densities of states are of both spins, and are converged to about 5%, except beside narrow peaks and in dips. Those at the Fermi level are averaged over about 0.1 eV, so beside a steep edge they take in its tail.", "The empty d shell of Sr is projected on for the shares, and not for the counts.", "The d shell of Sr is wide enough to take in part of the neighbours' states, so its weight at the Fermi level can be too high."], "caution": "Some of these results are doubtful; see the notes after them.", "structure": {"cell": {"a": 4.409, "b": 4.314, "c": 7.618}, "sites": [["Sr", "1a", 0, 0, 0], ["Sr", "1b", 0, 0.5, 0.4644], ["Rh", "1c", 0.5, 0, 0.3127], ["Zn", "1c", 0.5, 0, 0.6371], ["Zn", "1d", 0.5, 0.5, 0.1517], ["Zn", "1d", 0.5, 0.5, 0.8146]], "relaxed_in": "r²SCAN", "starting_structure": "a calculated one from the Alexandria database"}, "values": {"filled_shells": {"Rh 4d": {"electrons_per_atom": 9.0, "centre_eV": -1.78, "lower_mark_eV": -2.9, "upper_mark_eV": -1.0}, "Zn 3d": {"electrons_per_atom": 10.0, "centre_eV": -7.4, "lower_mark_eV": -7.8, "upper_mark_eV": -7.1}}, "states_at_the_fermi_level_per_eV_per_atom": 0.44, "mean_states_per_eV_per_atom_in_ranges_from_the_fermi_level": {"−1.5 to 0 eV": 0.6, "−0.3 to 0 eV": 0.44, "0 to 0.3 eV": 0.49, "0 to 1.5 eV": 0.63}, "shares_at_the_fermi_level_percent": {"Sr 4d": 33, "Rh 4d": 14, "Zn 3d": 1, "the rest": 51}, "states_at_the_fermi_level_per_eV_per_atom_of_its_element": {"Sr 4d": 0.44, "Rh 4d": 0.37, "Zn 3d": 0.008}}, "ground_state": {"method": "r²SCAN", "program": "our DFT code", "energy_above_hull_meV_per_atom": 38, "magnetic_order": "none"}, "notes_on_the_results": {"notes": ["Within 1.5 eV of the Fermi level the density of states, per eV and atom and averaged over about 0.1 eV, is highest (1.53) at the lower end of that range. Within 1.5 eV of the Fermi level it is lowest (0.34) at −0.60 eV.", "The rest of the states lies in shells that aren't named, such as most elements' outer s, or in no orbital, as between the atoms. At the Fermi level it is so large that the named shells are a poor description. Most metals' empty p shells aren't projected on, so their neighbours' counts and shares take in part of that weight."]}, "run_times": {"this_property": ["Our DFT code, r²SCAN single point with density of states, 2 runs (6 atoms, 320 k-points, 2,025-point k-mesh for the density of states): 22 to 23 s each on 16 vCPUs (AMD EPYC).", "Of these, the runs added for the analysis of the shells (methods run: r²SCAN) used 5.9 vCPU-minutes.", "Of these, the runs added for the analysis of the Fermi level (methods run: r²SCAN) used 6.1 vCPU-minutes.", "A calculation may also rest on runs that weren't added for it."]}}